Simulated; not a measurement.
{"formula": "SrCu2P2", "space_group": "P4/nmm", "property": "electric field gradients and quadrupole couplings", "method": {"name": "r²SCAN", "program": "dft", "known_error": "In our tests on 74 crystals, 83 quadrupole couplings of various elements lay typically 10% from the measured ones, and within 25% four times in five, though small ones can be far off."}, "notes": ["The gradients are for atoms at rest. Vzz is the tensor's principal value of largest size. A coupling is the size of eQVzz/h, for the isotope's tabulated quadrupole moment Q (Stone, IAEA, INDC(NDS)-0833, 2021). A site's number counts its element's sites in the structure's order."], "caution": "Some of these results are doubtful; see the notes after them.", "structure": {"origin_choice": 2, "cell": {"a": 4.167, "c": 9.672}, "sites": [["Sr", "2c", 0.25, 0.25, 0.2492], ["Cu", "2a", 0.75, 0.25, 0], ["Cu", "2c", 0.25, 0.25, 0.6202], ["P", "2b", 0.75, 0.25, 0.5], ["P", "2c", 0.25, 0.25, 0.8686]], "relaxed_in": "r²SCAN", "starting_structure": "a calculated one from the Alexandria database"}, "values": {"sites": {"Sr": {"Vzz_1e21_V_per_m2": 1.35, "asymmetry": 0.0, "isotope": "87Sr", "quadrupole_coupling_size_MHz": 9.98, "highest_NQR_line_MHz": 1.66}, "Cu1": {"Vzz_1e21_V_per_m2": 0.91, "asymmetry": 0.0, "Vzz_axis": "along c", "isotope": "63Cu", "quadrupole_coupling_size_MHz": 4.86, "highest_NQR_line_MHz": 2.43}, "Cu2": {"Vzz_1e21_V_per_m2": -2.26, "asymmetry": 0.0, "Vzz_axis": "along c (towards a neighbouring P)", "isotope": "63Cu", "quadrupole_coupling_size_MHz": 12.0, "highest_NQR_line_MHz": 6.02}, "P1": {"Vzz_1e21_V_per_m2": -8.49, "asymmetry": 0.0}, "P2": {"Vzz_1e21_V_per_m2": 0.8, "asymmetry": 0.0}}}, "ground_state": {"method": "r²SCAN", "program": "dft", "energy_above_hull_meV_per_atom": 36, "magnetic_order": "none"}, "notes_on_the_results": {"notes": ["By Löwdin's projections, Cu1's d orbitals hold 9.72 electrons, and dxy + dx²−y² − (dxz + dyz)/2 − dz² is +0.02, with z along the axis of Vzz; Cu2's d orbitals hold 9.66 electrons, and dxy + dx²−y² − (dxz + dyz)/2 − dz² is −0.03, with z along the axis of Vzz. These counts move charge from anions to cations, so they compare only between sites with like neighbours, and to about 0.03 electron. A positive imbalance makes Vzz more positive, but uneven p orbitals, which aren't counted, often outweigh it.", "At Sr, P1 and P2, a coarser mesh of k-points may change the gradient by up to a quarter, or by 0.04 × 10²¹ V/m² where it is small.", "The remaining notes are on the crystal's structure and ground state.", "Another structure of this formula, one built by analogy with a form of SrCu₂As₂, in space group I4/mmm, lies 13 meV per atom below the crystal."]}, "run_times": {"this_property": ["r²SCAN single point with electric field gradients (10 atoms, 2,352 k-points): 14 s on 16 vCPUs (AMD EPYC).", "r²SCAN single point with electric field gradients (10 atoms, 1,152 k-points): 29 s on 4 vCPUs (Intel Xeon).", "r²SCAN single point (10 atoms, 576 k-points): 29 s on 4 vCPUs (Intel Xeon).", "Together these used 7.6 vCPU-minutes."]}}